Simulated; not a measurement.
{"formula": "Rb2ReBr2Cl4", "space_group": "I4/mmm", "property": "altermagnetism and spin splitting", "method": {"name": "r²SCAN+rVV10", "program": "dft", "known_error": "Its classing of a given order agreed with a second analysis for all 137 antiferromagnets in our tests, so it is as sure as the calculated order and structure."}, "notes": ["In the calculated order, spins are opposed in all of the Re–Re pairs at 7.12 Å and in none at 7.14 Å. The real crystal's pattern can be another.", "The values leave out spin–orbit coupling.", "The remaining notes are on the crystal's structure and ground state.", "Without a U, the gap in r²SCAN+rVV10 of a compound with moments on an open d shell can be several times too narrow.", "With spin–orbit coupling a gap in r²SCAN+rVV10 is usually too narrow, so it needn't be nearer the real one than the gap without.", "The magnetic orders were compared without spin–orbit coupling, which is strong on Re, and can change which is lowest.", "r²SCAN+rVV10 can choose the wrong magnetic order, or give one to a crystal that really has none."], "values": {"is_altermagnet": false, "largest_spin_moment_within_a_sphere_μB": 1.82}, "structure": {"cell": {"a": 7.136, "c": 10.05}, "sites": [["Rb", "4d", 0, 0.5, 0.25], ["Re", "2a", 0, 0, 0], ["Br", "4e", 0, 0, 0.2505], ["Cl", "8h", 0.2342, 0.2342, 0]], "relaxed_in": "r²SCAN+rVV10", "starting_structure": "a calculated one from the Alexandria database"}, "ground_state": {"method": "r²SCAN+rVV10", "program": "dft", "energy_above_hull_meV_per_atom": 4, "magnetic_order": "antiferromagnetic"}, "notes_on_the_results": {"notes": ["It isn't an altermagnet, since a translation takes one spin's atoms to the other's, which makes the two spins' bands the same at every k-point. None of the orders that were searched is one."]}}